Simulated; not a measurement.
{"formula": "MoMnGa", "space_group": "I4mm", "property": "magnetocrystalline anisotropy and orbital moments", "method": {"name": "r²SCAN with spin–orbit coupling, in the projected form, by second variation, summed by tetrahedra", "program": "dft", "known_error": "On 20 ferromagnetic metals in our tests, given their measured structures and orders, it had the measured easy direction for 16 and the anisotropy constant within a factor of two for 10, but another order can reverse its sign. r²SCAN has no unique form for spins that can tilt. On 60 random magnets with small cells, in the DFT code but with smearing, older PAW data and coarser k-meshes, the spin–orbit part in its multicollinear form, which we trust less, differed from the projected form's by a median of 21%, and had the other sign for 6. In the projected form, second variation came within 10% of self-consistent runs for 56 of the 58 of those that had both."}, "notes": ["The anisotropy is for 0 K, and includes the dipolar energy. We haven't tested the orbital moments against measurements.", "The remaining notes are on the crystal's structure and ground state.", "r²SCAN can give a metal moments that are too large, or that the real one lacks, and can choose the wrong order.", "r²SCAN's large moments on Mn made several metals' volumes over 5% too large in our tests."], "caution": "The crystal's structure or ground state is in some doubt; see the notes after the results.", "structure": {"cell": {"a": 3.183, "c": 8.502}, "sites": [["Mo", "2a", 0, 0, 0], ["Mn", "2a", 0, 0, 0.3377], ["Ga", "2a", 0, 0, 0.6745]], "relaxed_in": "r²SCAN", "starting_structure": "a calculated one from the Alexandria database"}, "values": {"anisotropy_constant_MJ_per_m3": 1.04, "anisotropy_energy_meV_per_magnetic_atom": 0.28, "easy_axis": "c", "direction_is_clear_of_the_k_point_error": true, "orbital_moments_μB": {"spins along c": {"Mo": 0.013, "Mn": 0.021, "Ga": -0.002}, "spins along a": {"Mo": 0.006, "Mn": 0.021, "Ga": -0.001}}}, "ground_state": {"method": "r²SCAN", "program": "dft", "energy_above_hull_meV_per_atom": 144, "magnetic_order": "antiferromagnetic"}, "notes_on_the_results": {"notes": ["In the calculated order, spins are parallel out to 4.50 Å, and opposed in half of the Mn–Mn pairs at 4.81 Å and in none at 6.37 Å. The real crystal's pattern can be another.", "Spin–orbit coupling is added to the collinear state by second variation. In r²SCAN the spin moments within atomic spheres are Mo ±0.87 and ±0.62; Mn ±3.10 and ±3.04; Ga ±0.06 μB. The magnetic atoms are taken to be those of Mn.", "The easy axis is c. Spins at right angles to it, along a, cost 0.280 meV per magnetic atom more, so K = 1.04 MJ/m³, to within about 0.06 from the k-points and how they are summed.", "In meV per magnetic atom, the energy along a less that along c is made of +0.383 from spin–orbit coupling in second variation with smearing, −0.033 from removing the smearing and −0.071 from the dipolar fields between the atoms (without a sample's shape). Half the change in each element's spin–orbit energy is Mo +0.312, Mn +0.063, Ga +0.011. That splits what two elements cause together equally between them, and would add up to the first part if second order were exact.", "Orbital moments are means over a site's atoms, projected on orthogonalised (Löwdin) atomic orbitals, in second variation, and positive where parallel to the atom's spin.", "The dipolar part is summed over the spin density of the run without spin–orbit coupling. It leaves out each atom's field on itself, taking an atom to be all the points that lie nearest to it.", "In its projected form, r²SCAN sees the spin density only along the direction that is being tested, so a tilt of the spins away from that direction has no exchange field.", "The finest k-mesh has 2,304 points. The directions' energies are summed on it by tetrahedra, which have no smearing but converge more slowly with the k-mesh. The density, the spin and orbital moments and the elements' shares have a Gaussian smearing of 0.1 eV. The PAW data and the cutoff, of 528 eV, are the defaults of the DFT code.", "The remaining notes are on the crystal's structure and ground state.", "In its magnetic order, a distortion shifts atoms by up to 0.02 Å, which is averaged out in the structure that is given."]}, "run_times": {"this_property": ["r²SCAN single point (12 atoms, 288 k-points, spin-polarised): 21 s on 4 vCPUs (Intel Xeon).", "NumPy and SciPy, dipolar sum over the spin density: 4 s on 4 vCPUs (Intel Xeon).", "r²SCAN single point with force-theorem magnetic anisotropy, continued from the converged state (12 atoms, 288 k-points, 2,304-point k-mesh for the non-self-consistent bands, spin-polarised): 5.8 min on 4 vCPUs (Intel Xeon).", "Together these used 25 vCPU-minutes."]}}